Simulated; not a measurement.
{"formula": "KNaCaSn", "space_group": "F-43m", "property": "refractive index and optical absorption", "method": {"name": "r²SCAN by independent particles, moved to HSE06's gap, without excitons, local fields, phonons or spin–orbit coupling", "program": "dft", "known_error": "In our tests on 54 crystals with direct gaps over 1.2 eV, it missed the refractive index measured below the gap by 3% on average, while Abbe numbers were about a quarter too high, and absorption near the edge was often only half the measured."}, "notes": ["The onsets share the error of HSE06's gap. In our tests on 150 semiconductors to which it gave 1 to 4 eV, HSE06 missed the measured gap by 0.3 eV on average, and was up to about 1 eV too narrow in ionic ones.", "Coordinates of k are in the reciprocal axes of the conventional cell."], "caution": "Some of these results are doubtful; see the notes after them.", "structure": {"cell": {"a": 7.883}, "sites": [["K", "4a", 0, 0, 0], ["Na", "4c", 0.25, 0.25, 0.25], ["Ca", "4d", 0.75, 0.75, 0.75], ["Sn", "4b", 0.5, 0.5, 0.5]], "relaxed_in": "r²SCAN", "starting_structure": "a calculated one from the Alexandria database"}, "values": {"refractive_index_at_long_wavelengths": 3.4, "electronic_permittivity": 11.5, "refractive_index_at_589_nm": 4.34, "abbe_number": null, "onset_of_direct_absorption_at_1_per_μm_eV": 1.48, "onset_above_band_gap_eV": 0.38, "onset_of_direct_absorption_at_10_per_μm_eV": 1.57, "direct_absorption_at_589_nm_per_μm": 43, "efficiency_of_an_ideal_solar_cell_0.5_μm_thick_by_direct_absorption_percent": 21.7}, "ground_state": {"method": "r²SCAN", "program": "dft", "energy_above_hull_meV_per_atom": 41, "magnetic_order": "none"}, "notes_on_the_results": {"notes": ["Every transition is moved up by 0.03 eV, which makes the least direct gap 1.48 eV, as in HSE06. The band gap in HSE06 is 1.10 eV, and without phonons nothing is absorbed between the two.", "The transition across r²SCAN's least direct gap, at a point near k = (0.87, 0, 0), is allowed: its Kane energy 2|p|²/m is 3.96 eV, as a mean over polarisations. That is summed over the 2 transitions within about 0.03 eV of the lowest.", "Up to 8 eV, the mean ε₂, smoothed by 0.1 eV, has peaks of 24 at 2.4 eV, 3.0 at 6.0 eV and 2.8 at 6.6 eV.", "Light of 589 nm lies above the direct gap, so the index there is the real part of a complex one, which we haven't tested and which can change fast with the wavelength. The index doesn't rise from 656 nm to 486, where it is 4.65 and 3.20, so it has no Abbe number.", "Sunlight (AM1.5G) offers 44.2 mA/cm² above the band gap of 1.10 eV, of which a film 500 nm thick on a mirror, with no reflection at its front, absorbs 29.5 by direct transitions. With only the radiative loss of a perfect absorber with that gap, a film's efficiency would be 21.7%. With so indirect a gap a real film also absorbs with a phonon's help, as silicon does, and could be far more efficient.", "Spin–orbit coupling, which is left out, narrows the least direct gap by 0.10 eV, and may move the onsets by as much.", "The remaining notes are on the crystal's structure and ground state.", "At its size, the gap in r²SCAN is typically 20 to 40% too narrow, by our tests, and can be under half the real one."]}, "run_times": {"this_property": ["HSE06 single point with band energies (4 atoms, 5×5×5 k-mesh, bands at 4 k-points): 17 s on 16 vCPUs (Intel Xeon).", "r²SCAN single point with independent-particle optics (4 atoms, 5×5×5 k-mesh, 49 bands, k·p interpolation between the k-points): 8 s on 4 vCPUs (AMD EPYC).", "r²SCAN single point with independent-particle optics (4 atoms, 5×5×5 k-mesh, 1 k-point for the optics, 13 empty bands): 4 s on 4 vCPUs (AMD EPYC).", "Together these used 5.3 vCPU-minutes."]}}